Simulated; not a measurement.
{"formula": "Sr2Pd3CuGe4", "space_group": "P-4m2", "property": "electric field gradients and quadrupole couplings", "method": {"name": "r²SCAN", "program": "our DFT code", "known_error": "In our tests on 74 crystals, 83 quadrupole couplings of various elements lay typically 10% from the measured ones, and within 25% four times in five, though small ones can be far off."}, "notes": ["The gradients are for atoms at rest. Vzz is the tensor's principal value of largest size. A coupling is the size of eQVzz/h, for the isotope's tabulated quadrupole moment Q (Stone, IAEA, INDC(NDS)-0833, 2021). A site's number counts its element's sites in the structure's order."], "caution": "Some of these results are doubtful; see the notes after them.", "values": {"sites": {"Sr": {"Vzz_1e21_V_per_m2": 1.64, "asymmetry": 0.27, "isotope": "87Sr", "quadrupole_coupling_size_MHz": 12.1, "highest_NQR_line_MHz": 2.01}, "Pd1": {"Vzz_1e21_V_per_m2": 4.83, "asymmetry": 0.0, "isotope": "105Pd", "quadrupole_coupling_size_MHz": 77.1, "highest_NQR_line_MHz": 23.1}, "Pd2": {"Vzz_1e21_V_per_m2": -1.23, "asymmetry": 0.4, "isotope": "105Pd", "quadrupole_coupling_size_MHz": 19.7, "highest_NQR_line_MHz": 5.74}, "Cu": {"Vzz_1e21_V_per_m2": 1.03, "asymmetry": 0.0, "Vzz_axis": "along c", "isotope": "63Cu", "quadrupole_coupling_size_MHz": 5.46, "highest_NQR_line_MHz": 2.73}, "Ge1": {"Vzz_1e21_V_per_m2": -9.49, "asymmetry": 0.0, "isotope": "73Ge", "quadrupole_coupling_size_MHz": 45.0, "highest_NQR_line_MHz": 7.5}, "Ge2": {"Vzz_1e21_V_per_m2": -9.99, "asymmetry": 0.0, "isotope": "73Ge", "quadrupole_coupling_size_MHz": 47.3, "highest_NQR_line_MHz": 7.89}, "Ge3": {"Vzz_1e21_V_per_m2": 1.75, "asymmetry": 0.63, "isotope": "73Ge", "quadrupole_coupling_size_MHz": 8.3, "highest_NQR_line_MHz": 1.34}}}, "structure": {"cell": {"a": 4.374, "c": 10.206}, "sites": [["Sr", "2g", 0, 0.5, 0.2493], ["Pd", "1a", 0, 0, 0], ["Pd", "2g", 0, 0.5, 0.628], ["Cu", "1b", 0.5, 0.5, 0], ["Ge", "1c", 0.5, 0.5, 0.5], ["Ge", "1d", 0, 0, 0.5], ["Ge", "2g", 0, 0.5, 0.8789]], "relaxed_in": "r²SCAN", "starting_structure": "a calculated one from the Alexandria database"}, "ground_state": {"method": "r²SCAN", "program": "our DFT code", "energy_above_hull_meV_per_atom": 37, "magnetic_order": "none"}, "notes_on_the_results": {"notes": ["By Löwdin's projections, Cu's d orbitals hold 9.70 electrons, and dxy + dx²−y² − (dxz + dyz)/2 − dz² is −0.02, with z along the axis of Vzz. These counts move charge from anions to cations, so they compare only between sites with like neighbours, and to about 0.03 electron. A positive imbalance makes Vzz more positive, but uneven p orbitals, which aren't counted, often outweigh it.", "The gradient at Pd1 and Pd2 is what is left of large parts that cancel. In our repeats of gradients over 0.3 × 10²¹ V/m² that passed our other checks, our DFT code's and VASP's sizes differed by over a quarter at 3 of 36 sites of Pd and 12 of 55 of Pt.", "At Sr, Pd1, Pd2, Ge1, Ge2 and Ge3, a coarser mesh of k-points may change the gradient by up to a quarter, or by 0.04 × 10²¹ V/m² where it is small."]}, "run_times": {"this_property": ["Our DFT code, r²SCAN single point with electric field gradients (10 atoms, 2,028 k-points): 77 s on 16 vCPUs (Intel Xeon).", "Our DFT code, r²SCAN single point with electric field gradients (10 atoms, 968 k-points): 35 s on 4 vCPUs (AMD EPYC).", "Our DFT code, r²SCAN single point (10 atoms, 432 k-points): 25 s on 4 vCPUs (AMD EPYC).", "Together these used 25 vCPU-minutes."]}}